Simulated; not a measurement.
{"formula": "Ag2(NO3)Cl", "space_group": "Pnma", "property": "infrared spectrum", "method": {"name": "r²SCAN, from the harmonic vibrations at Γ and the Born charges", "program": "dft", "known_error": "In our tests of r²SCAN on 200 measured infrared and Raman lines of 41 crystals, half of the frequencies were within 1.6% and nine in ten within 7%, soft ones worst, but no intensity was compared with a measurement."}, "notes": ["By symmetry, the optical modes are 13Ag + 8B1g + 13B2g + 8B3g, seen in Raman spectra alone; 12B1u + 7B2u + 12B3u, seen in infrared spectra alone; and 8Au, seen in neither.", "Only a few kinds of bond are examined in naming a mode's motion, so it may also stretch others.", "The lines are at their harmonic, transverse frequencies, and a negative one is imaginary. Stability away from Γ wasn't calculated. Intensities are areas, averaged over directions and for a mole of the formula as it's written. A relative one has the largest as 100, and is null where symmetry forbids the line. Brackets give the direction of the field that is absorbed. Only the main shares of the kinetic energy are given.", "The remaining notes are on the crystal's structure and ground state.", "r²SCAN puts Cu's and Ag's filled d levels too high, so such a compound's gap is typically 0.8 to 1.5 eV too narrow, and can close."], "caution": "Some of these results are doubtful; see the notes after them.", "structure": {"cell": {"a": 6.508, "b": 5.068, "c": 12.649}, "sites": [["Ag", "4c", 0.1423, 0.25, 0.2495], ["Ag", "4c", 0.2429, 0.25, 0.969], ["N", "4c", 0.1476, 0.25, 0.6478], ["Cl", "4c", 0.3932, 0.25, 0.4113], ["O", "4c", 0.2968, 0.25, 0.7101], ["O", "8d", 0.0709, 0.036, 0.6165]], "relaxed_in": "r²SCAN", "starting_structure": "a measured one from the Crystallography Open Database"}, "values": {"infrared_active_lines": 31, "strongest_line_cm-1": null, "as_calculated_for_the_unstable_structure": {"strongest_line_cm-1": 1308, "its_intensity_km_per_mol": 1440, "total_intensity_km_per_mol": 2784, "highest_polar_longitudinal_frequency_cm-1": 1407, "lines": [{"frequency_cm-1": -66, "symmetry": "B2u (∥ b)", "relative_intensity": 0, "raman_active": false, "kinetic_energy": "O 87%", "motion": "turns NO₃ groups"}, {"frequency_cm-1": -65, "symmetry": "B1g", "relative_intensity": null, "raman_active": true, "kinetic_energy": "O 92%", "motion": "turns NO₃ groups"}, {"frequency_cm-1": -56, "symmetry": "Au", "relative_intensity": null, "raman_active": false, "kinetic_energy": "O 79%", "motion": "turns NO₃ groups"}, {"frequency_cm-1": -54, "symmetry": "B3g", "relative_intensity": null, "raman_active": true, "kinetic_energy": "O 88%", "motion": "turns NO₃ groups"}, {"frequency_cm-1": 33, "symmetry": "Au", "relative_intensity": null, "raman_active": false, "kinetic_energy": "Ag 74%, Cl 21%"}, {"frequency_cm-1": 34, "symmetry": "B1g", "relative_intensity": null, "raman_active": true, "kinetic_energy": "Ag 76%, O 18%"}, {"frequency_cm-1": 35, "symmetry": "B2g", "relative_intensity": null, "raman_active": true, "kinetic_energy": "Ag 90%"}, {"frequency_cm-1": 36, "symmetry": "Ag", "relative_intensity": null, "raman_active": true, "kinetic_energy": "Ag 89%"}, {"frequency_cm-1": 41, "symmetry": "B1u (∥ c)", "relative_intensity": 0, "raman_active": false, "kinetic_energy": "Ag 82%"}, {"frequency_cm-1": 43, "symmetry": "Ag", "relative_intensity": null, "raman_active": true, "kinetic_energy": "Ag 96%"}, {"frequency_cm-1": 45, "symmetry": "B1u (∥ c)", "relative_intensity": 0, "raman_active": false, "kinetic_energy": "Ag 73%, Cl 15%"}, {"frequency_cm-1": 45, "symmetry": "B2g", "relative_intensity": null, "raman_active": true, "kinetic_energy": "Ag 82%"}, {"frequency_cm-1": 47, "symmetry": "B2u (∥ b)", "relative_intensity": 0, "raman_active": false, "kinetic_energy": "Ag 85%"}, {"frequency_cm-1": 47, "symmetry": "B3u (∥ a)", "relative_intensity": 0, "raman_active": false, "kinetic_energy": "Ag 96%"}, {"frequency_cm-1": 51, "symmetry": "B3g", "relative_intensity": null, "raman_active": true, "kinetic_energy": "Ag 89%"}, {"frequency_cm-1": 54, "symmetry": "B1g", "relative_intensity": null, "raman_active": true, "kinetic_energy": "Ag 90%"}, {"frequency_cm-1": 54, "symmetry": "B3u (∥ a)", "relative_intensity": 0, "raman_active": false, "kinetic_energy": "Ag 89%"}, {"frequency_cm-1": 58, "symmetry": "B3g", "relative_intensity": null, "raman_active": true, "kinetic_energy": "Ag 77%, O 15%"}, {"frequency_cm-1": 60, "symmetry": "Au", "relative_intensity": null, "raman_active": false, "kinetic_energy": "Ag 76%, O 17%"}, {"frequency_cm-1": 60, "symmetry": "Ag", "relative_intensity": null, "raman_active": true, "kinetic_energy": "Ag 73%, Cl 22%"}, {"frequency_cm-1": 65, "symmetry": "B1u (∥ c)", "relative_intensity": 0, "raman_active": false, "kinetic_energy": "Ag 55%, O 31%"}, {"frequency_cm-1": 67, "symmetry": "B2g", "relative_intensity": null, "raman_active": true, "kinetic_energy": "Ag 78%"}, {"frequency_cm-1": 73, "symmetry": "Ag", "relative_intensity": null, "raman_active": true, "kinetic_energy": "Ag 71%, O 23%"}, {"frequency_cm-1": 79, "symmetry": "B3u (∥ a)", "relative_intensity": 0, "raman_active": false, "kinetic_energy": "Ag 85%"}, {"frequency_cm-1": 85, "symmetry": "B3u (∥ a)", "relative_intensity": 0, "raman_active": false, "kinetic_energy": "O 77%", "motion": "shifts NO₃ groups"}, {"frequency_cm-1": 86, "symmetry": "Ag", "relative_intensity": null, "raman_active": true, "kinetic_energy": "O 64%, Ag 24%"}, {"frequency_cm-1": 87, "symmetry": "B2g", "relative_intensity": null, "raman_active": true, "kinetic_energy": "Ag 93%"}, {"frequency_cm-1": 97, "symmetry": "B1u (∥ c)", "relative_intensity": 2, "raman_active": false, "kinetic_energy": "Ag 52%, O 38%"}, {"frequency_cm-1": 99, "symmetry": "B2g", "relative_intensity": null, "raman_active": true, "kinetic_energy": "O 56%, Ag 18%"}, {"frequency_cm-1": 111, "symmetry": "Au", "relative_intensity": null, "raman_active": false, "kinetic_energy": "O 36%, Cl 32%, Ag 24%", "motion": "stretches Ag–Cl"}, {"frequency_cm-1": 113, "symmetry": "B2u (∥ b)", "relative_intensity": 6, "raman_active": false, "kinetic_energy": "Cl 54%, Ag 26%, O 19%", "motion": "stretches Ag–Cl"}, {"frequency_cm-1": 114, "symmetry": "B3u (∥ a)", "relative_intensity": 3, "raman_active": false, "kinetic_energy": "O 42%, Ag 26%, Cl 21%"}, {"frequency_cm-1": 117, "symmetry": "B3g", "relative_intensity": null, "raman_active": true, "kinetic_energy": "O 60%, Ag 16%", "motion": "shifts NO₃ groups"}, {"frequency_cm-1": 120, "symmetry": "B1g", "relative_intensity": null, "raman_active": true, "kinetic_energy": "O 36%, Cl 35%, Ag 21%", "motion": "stretches Ag–Cl"}, {"frequency_cm-1": 122, "symmetry": "Ag", "relative_intensity": null, "raman_active": true, "kinetic_energy": "O 58%, Ag 27%"}, {"frequency_cm-1": 122, "symmetry": "B1u (∥ c)", "relative_intensity": 1, "raman_active": false, "kinetic_energy": "O 49%, Ag 35%"}, {"frequency_cm-1": 125, "symmetry": "B2g", "relative_intensity": null, "raman_active": true, "kinetic_energy": "O 53%, Cl 31%"}, {"frequency_cm-1": 127, "symmetry": "Au", "relative_intensity": null, "raman_active": false, "kinetic_energy": "O 49%, Cl 30%", "motion": "stretches Ag–Cl"}, {"frequency_cm-1": 134, "symmetry": "B2u (∥ b)", "relative_intensity": 3, "raman_active": false, "kinetic_energy": "O 68%, Ag 17%"}, {"frequency_cm-1": 139, "symmetry": "B1u (∥ c)", "relative_intensity": 0, "raman_active": false, "kinetic_energy": "O 45%, Cl 44%", "motion": "stretches Ag–Cl"}, {"frequency_cm-1": 143, "symmetry": "B3g", "relative_intensity": null, "raman_active": true, "kinetic_energy": "Cl 66%, O 24%", "motion": "stretches Ag–Cl"}, {"frequency_cm-1": 148, "symmetry": "B3u (∥ a)", "relative_intensity": 3, "raman_active": false, "kinetic_energy": "O 55%, Cl 32%", "motion": "stretches Ag–Cl"}, {"frequency_cm-1": 158, "symmetry": "Ag", "relative_intensity": null, "raman_active": true, "kinetic_energy": "Cl 49%, O 42%", "motion": "stretches Ag–Cl"}, {"frequency_cm-1": 163, "symmetry": "B1g", "relative_intensity": null, "raman_active": true, "kinetic_energy": "Cl 51%, O 32%", "motion": "stretches Ag–Cl"}, {"frequency_cm-1": 169, "symmetry": "B2g", "relative_intensity": null, "raman_active": true, "kinetic_energy": "O 67%, Cl 16%"}, {"frequency_cm-1": 176, "symmetry": "Au", "relative_intensity": null, "raman_active": false, "kinetic_energy": "O 93%", "motion": "turns NO₃ groups"}, {"frequency_cm-1": 179, "symmetry": "B1g", "relative_intensity": null, "raman_active": true, "kinetic_energy": "O 98%", "motion": "turns NO₃ groups"}, {"frequency_cm-1": 183, "symmetry": "B3g", "relative_intensity": null, "raman_active": true, "kinetic_energy": "O 88%", "motion": "turns NO₃ groups"}, {"frequency_cm-1": 185, "symmetry": "B2u (∥ b)", "relative_intensity": 0, "raman_active": false, "kinetic_energy": "O 84%", "motion": "turns NO₃ groups"}, {"frequency_cm-1": 186, "symmetry": "B3u (∥ a)", "relative_intensity": 0, "raman_active": false, "kinetic_energy": "Cl 63%, O 25%", "motion": "stretches Ag–Cl"}, {"frequency_cm-1": 188, "symmetry": "B2g", "relative_intensity": null, "raman_active": true, "kinetic_energy": "O 44%, Cl 41%", "motion": "stretches Ag–Cl"}, {"frequency_cm-1": 193, "symmetry": "Ag", "relative_intensity": null, "raman_active": true, "kinetic_energy": "Cl 61%, O 21%", "motion": "stretches Ag–Cl"}, {"frequency_cm-1": 194, "symmetry": "B1u (∥ c)", "relative_intensity": 3, "raman_active": false, "kinetic_energy": "Cl 66%, Ag 21%", "motion": "stretches Ag–Cl"}, {"frequency_cm-1": 207, "symmetry": "B3u (∥ a)", "relative_intensity": 0, "raman_active": false, "kinetic_energy": "Cl 60%, O 25%", "motion": "stretches Ag–Cl"}, {"frequency_cm-1": 210, "symmetry": "B1u (∥ c)", "relative_intensity": 0, "raman_active": false, "kinetic_energy": "Cl 46%, O 43%", "motion": "stretches Ag–Cl"}, {"frequency_cm-1": 211, "symmetry": "Ag", "relative_intensity": null, "raman_active": true, "kinetic_energy": "Cl 58%, O 34%", "motion": "stretches Ag–Cl"}, {"frequency_cm-1": 225, "symmetry": "B2g", "relative_intensity": null, "raman_active": true, "kinetic_energy": "Cl 74%, Ag 17%", "motion": "stretches Ag–Cl"}, {"frequency_cm-1": 712, "symmetry": "B2u (∥ b)", "relative_intensity": 0, "raman_active": false, "kinetic_energy": "O 94%", "motion": "bends NO₃ groups"}, {"frequency_cm-1": 714, "symmetry": "B1g", "relative_intensity": null, "raman_active": true, "kinetic_energy": "O 94%", "motion": "bends NO₃ groups"}, {"frequency_cm-1": 715, "symmetry": "Au", "relative_intensity": null, "raman_active": false, "kinetic_energy": "O 94%", "motion": "bends NO₃ groups"}, {"frequency_cm-1": 716, "symmetry": "B3g", "relative_intensity": null, "raman_active": true, "kinetic_energy": "O 94%", "motion": "bends NO₃ groups"}, {"frequency_cm-1": 717, "symmetry": "B2g", "relative_intensity": null, "raman_active": true, "kinetic_energy": "O 93%", "motion": "bends NO₃ groups"}, {"frequency_cm-1": 717, "symmetry": "Ag", "relative_intensity": null, "raman_active": true, "kinetic_energy": "O 93%", "motion": "bends NO₃ groups"}, {"frequency_cm-1": 718, "symmetry": "B1u (∥ c)", "relative_intensity": 0, "raman_active": false, "kinetic_energy": "O 93%", "motion": "bends NO₃ groups"}, {"frequency_cm-1": 719, "symmetry": "B3u (∥ a)", "relative_intensity": 0, "raman_active": false, "kinetic_energy": "O 93%", "motion": "bends NO₃ groups"}, {"frequency_cm-1": 793, "symmetry": "B2g", "relative_intensity": null, "raman_active": true, "kinetic_energy": "N 77%, O 23%", "motion": "bends NO₃ groups"}, {"frequency_cm-1": 794, "symmetry": "B1u (∥ c)", "relative_intensity": 0, "raman_active": false, "kinetic_energy": "N 77%, O 23%", "motion": "bends NO₃ groups"}, {"frequency_cm-1": 794, "symmetry": "Ag", "relative_intensity": null, "raman_active": true, "kinetic_energy": "N 77%, O 23%", "motion": "bends NO₃ groups"}, {"frequency_cm-1": 794, "symmetry": "B3u (∥ a)", "relative_intensity": 0, "raman_active": false, "kinetic_energy": "N 77%, O 23%", "motion": "bends NO₃ groups"}, {"frequency_cm-1": 1064, "symmetry": "B1u (∥ c)", "relative_intensity": 0, "raman_active": false, "kinetic_energy": "O 100%", "motion": "stretches N–O symmetrically"}, {"frequency_cm-1": 1065, "symmetry": "B3u (∥ a)", "relative_intensity": 0, "raman_active": false, "kinetic_energy": "O 100%", "motion": "stretches N–O symmetrically"}, {"frequency_cm-1": 1065, "symmetry": "B2g", "relative_intensity": null, "raman_active": true, "kinetic_energy": "O 100%", "motion": "stretches N–O symmetrically"}, {"frequency_cm-1": 1066, "symmetry": "Ag", "relative_intensity": null, "raman_active": true, "kinetic_energy": "O 100%", "motion": "stretches N–O symmetrically"}, {"frequency_cm-1": 1308, "symmetry": "B2u (∥ b)", "relative_intensity": 100, "raman_active": false, "kinetic_energy": "N 72%, O 28%", "motion": "stretches N–O antisymmetrically"}, {"frequency_cm-1": 1315, "symmetry": "Au", "relative_intensity": null, "raman_active": false, "kinetic_energy": "N 73%, O 27%", "motion": "stretches N–O antisymmetrically"}, {"frequency_cm-1": 1326, "symmetry": "B1g", "relative_intensity": null, "raman_active": true, "kinetic_energy": "N 72%, O 28%", "motion": "stretches N–O antisymmetrically"}, {"frequency_cm-1": 1333, "symmetry": "B3g", "relative_intensity": null, "raman_active": true, "kinetic_energy": "N 72%, O 27%", "motion": "stretches N–O antisymmetrically"}, {"frequency_cm-1": 1373, "symmetry": "B3u (∥ a)", "relative_intensity": 41, "raman_active": false, "kinetic_energy": "N 71%, O 29%", "motion": "stretches N–O antisymmetrically"}, {"frequency_cm-1": 1377, "symmetry": "Ag", "relative_intensity": null, "raman_active": true, "kinetic_energy": "N 71%, O 29%", "motion": "stretches N–O antisymmetrically"}, {"frequency_cm-1": 1387, "symmetry": "B1u (∥ c)", "relative_intensity": 28, "raman_active": false, "kinetic_energy": "N 71%, O 29%", "motion": "stretches N–O antisymmetrically"}, {"frequency_cm-1": 1411, "symmetry": "B2g", "relative_intensity": null, "raman_active": true, "kinetic_energy": "N 70%, O 30%", "motion": "stretches N–O antisymmetrically"}]}}, "ground_state": {"method": "r²SCAN", "program": "dft", "energy_above_hull_meV_per_atom": 1, "magnetic_order": "none"}, "notes_on_the_results": {"notes": ["No line or strength counts as a value, since the structure is unstable.", "The Born charges, as means over directions and each element's atoms, are 1.33 for Ag, 2.07 for N, −1.07 for Cl and −1.22 for O. A line's dipole needn't follow from the mean Born charges, since their principal values run from −0.19 to 3.50 for N and from −2.34 to −0.34 for O.", "An imaginary frequency means that in r²SCAN the crystal would distort along that vibration. Moving the atoms along the vibration at 66i cm⁻¹ would lower the space group to Pna2_1."]}, "run_times": {"this_property": ["r²SCAN DFPT Γ-point phonons, permittivity and Born charges with their ground state (28 atoms, 40 k-points, further k-points of its own for the field's response): 3.4 min on 16 vCPUs (Intel Xeon)."]}}